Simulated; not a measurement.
{"series": "A molecule breaks one of a surface atom's bonds (the proton's relay: none; the surface: Si₀.₅Ge₀.₅(100)-(2×1), with one Cl on each dimer atom; the site: 1; the bond: to *Si (a back bond); the atom's end groups: Cl; the atom's bonds to the solid: 3)", "what_changes": "the etchant", "about": "These values are gathered from the members' own records, and the series may have further members that aren't given here. A pair of members is compared in the methods that have both. The methods disagree on it if two put it in opposite orders, each by more than any stated margin, and it's otherwise too close to tell if one is within that margin. Signs are counted likewise. A percentage is null where the mean size is within the margin. Agreement between methods doesn't show that they're right.", "quantities": [{"quantity": "the adsorption energy, in eV", "methods_and_checks": ["Plane-wave PAW DFT on slabs in the DFT code, with no zero-point terms. A learned potential proposed the structures, r²SCAN+rVV10 converged them, and any other method is a single point on those. Where 17 saddles from the same search were set against experiments, mostly for small molecules on silicon and metals, r²SCAN+rVV10's energy from the gas was off by 0.38 eV on average (70% of their mean size), and too low in 16. Against seven measured activation energies of eliminations from silanes, halodisilanes and germanes in the gas, r²SCAN+rVV10 with zero-point terms was off by 0.18 eV on average (8%), and missed our mark on the changes between like reactions (0.28 eV off, or about 100% of their mean size). On those molecules ωB97M-V (7%) and CCSD(T) (5%) met our marks. The highest step of one atom's removal didn't predict the measured activation energies of eight whole etches of Si and SiO₂, and missed our mark. Three of those, all by halogens or their atoms, had a stage for which no path to a stable product was found, and the other five were off by 0.8 eV on average (about 80%). RPBE has no dispersion term, so can put a state that dispersion binds, as it does a large adsorbed molecule, far too high. The methods' agreement is therefore also counted without it."], "members": [{"member": "Cl₂", "note": "Its own record lists a doubt. A search for the etchant's first reaction there has a record of its own.", "r²SCAN+rVV10": -0.21, "HSE06-D3(BJ)": -0.21, "rev-vdW-DF2": -0.19, "RPBE": 0.12, "ωB97M-V": -0.19}, {"member": "HCl", "note": "Its own record lists a doubt.", "r²SCAN+rVV10": -0.17, "HSE06-D3(BJ)": -0.17, "rev-vdW-DF2": -0.14, "RPBE": 0.07, "ωB97M-V": -0.16}], "agreement": {"margin": 0.03, "all methods but RPBE": {"on_each_member's_sign": {"agree": 2, "disagree": 0}, "on_each_pair's_order": {"agree": 0, "disagree": 0, "too_close_to_tell": 1}}, "all methods": {"on_each_member's_sign": {"agree": 0, "disagree": 2}, "on_each_pair's_order": {"agree": 0, "disagree": 1}}, "HSE06-D3(BJ) against r²SCAN+rVV10": {"on_each_member's_sign": {"agree": 2, "disagree": 0}, "on_each_pair's_order": {"agree": 1, "disagree": 0}, "mean_difference": 0.0, "mean_absolute_difference_as_percent_of_the_mean_size": 0.0, "mean_absolute_difference_in_changes_between_members_as_percent_of_their_mean_size": 0.0}, "rev-vdW-DF2 against r²SCAN+rVV10": {"on_each_member's_sign": {"agree": 2, "disagree": 0}, "on_each_pair's_order": {"agree": 1, "disagree": 0}, "mean_difference": 0.025, "mean_absolute_difference_as_percent_of_the_mean_size": 13.2, "mean_absolute_difference_in_changes_between_members_as_percent_of_their_mean_size": 25.0}, "ωB97M-V against r²SCAN+rVV10": {"on_each_member's_sign": {"agree": 2, "disagree": 0}, "on_each_pair's_order": {"agree": 0, "disagree": 0, "too_close_to_tell": 1}, "mean_difference": 0.015, "mean_absolute_difference_as_percent_of_the_mean_size": 7.9, "mean_absolute_difference_in_changes_between_members_as_percent_of_their_mean_size": 25.0}, "RPBE against r²SCAN+rVV10": {"on_each_member's_sign": {"agree": 0, "disagree": 2}, "on_each_pair's_order": {"agree": 0, "disagree": 1}, "mean_difference": 0.285, "mean_absolute_difference_as_percent_of_the_mean_size": 150.0, "mean_absolute_difference_in_changes_between_members_as_percent_of_their_mean_size": 225.0}}}, {"quantity": "the reaction energy, in eV", "methods_and_checks": ["Plane-wave PAW DFT on slabs in the DFT code, with no zero-point terms. A learned potential proposed the structures, r²SCAN+rVV10 converged them, and any other method is a single point on those. Where 17 saddles from the same search were set against experiments, mostly for small molecules on silicon and metals, r²SCAN+rVV10's energy from the gas was off by 0.38 eV on average (70% of their mean size), and too low in 16. Against seven measured activation energies of eliminations from silanes, halodisilanes and germanes in the gas, r²SCAN+rVV10 with zero-point terms was off by 0.18 eV on average (8%), and missed our mark on the changes between like reactions (0.28 eV off, or about 100% of their mean size). On those molecules ωB97M-V (7%) and CCSD(T) (5%) met our marks. The highest step of one atom's removal didn't predict the measured activation energies of eight whole etches of Si and SiO₂, and missed our mark. Three of those, all by halogens or their atoms, had a stage for which no path to a stable product was found, and the other five were off by 0.8 eV on average (about 80%). RPBE has no dispersion term, so can put a state that dispersion binds, as it does a large adsorbed molecule, far too high. The methods' agreement is therefore also counted without it."], "members": [{"member": "Cl₂", "note": "Its own record lists a doubt. A search for the etchant's first reaction there has a record of its own.", "r²SCAN+rVV10": -1.87, "HSE06-D3(BJ)": -1.73, "rev-vdW-DF2": -1.7, "RPBE": -0.43, "ωB97M-V": -1.97}, {"member": "HCl", "note": "Its own record lists a doubt.", "r²SCAN+rVV10": -0.1, "HSE06-D3(BJ)": -0.02, "rev-vdW-DF2": -0.06, "RPBE": 0.69, "ωB97M-V": -0.2}], "agreement": {"margin": 0.03, "all methods but RPBE": {"on_each_member's_sign": {"agree": 1, "disagree": 0, "too_close_to_tell": 1}, "on_each_pair's_order": {"agree": 1, "disagree": 0}}, "all methods": {"on_each_member's_sign": {"agree": 1, "disagree": 1}, "on_each_pair's_order": {"agree": 1, "disagree": 0}}, "HSE06-D3(BJ) against r²SCAN+rVV10": {"on_each_member's_sign": {"agree": 1, "disagree": 0, "too_close_to_tell": 1}, "on_each_pair's_order": {"agree": 1, "disagree": 0}, "mean_difference": 0.11, "mean_absolute_difference_as_percent_of_the_mean_size": 11.2, "mean_absolute_difference_in_changes_between_members_as_percent_of_their_mean_size": 3.4}, "rev-vdW-DF2 against r²SCAN+rVV10": {"on_each_member's_sign": {"agree": 2, "disagree": 0}, "on_each_pair's_order": {"agree": 1, "disagree": 0}, "mean_difference": 0.105, "mean_absolute_difference_as_percent_of_the_mean_size": 10.7, "mean_absolute_difference_in_changes_between_members_as_percent_of_their_mean_size": 7.3}, "ωB97M-V against r²SCAN+rVV10": {"on_each_member's_sign": {"agree": 2, "disagree": 0}, "on_each_pair's_order": {"agree": 1, "disagree": 0}, "mean_difference": -0.1, "mean_absolute_difference_as_percent_of_the_mean_size": 10.2, "mean_absolute_difference_in_changes_between_members_as_percent_of_their_mean_size": 0.0}, "RPBE against r²SCAN+rVV10": {"on_each_member's_sign": {"agree": 1, "disagree": 1}, "on_each_pair's_order": {"agree": 1, "disagree": 0}, "mean_difference": 1.11, "mean_absolute_difference_as_percent_of_the_mean_size": 113.2, "mean_absolute_difference_in_changes_between_members_as_percent_of_their_mean_size": 36.7}}}]}